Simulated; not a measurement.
{"formula": "C10H12Br4N2Pb", "space_group": "C2/m", "property": "orbital make-up of the electronic states", "method": {"name": "r²SCAN+rVV10, with Löwdin's projections of the states", "program": "our DFT code", "known_error": "In our tests on 61 crystals, our DFT code and VASP agreed within 0.05 eV on a centre and 1 point on a share nine times in ten, but another choice of orbitals often changes a share by 10 to 60% of itself, and typically moves a centre by 0.1 eV, or by 0.3 for an early metal's d and 0.7 for a metal's p."}, "notes": ["Our DFT code projects the states on free atoms' orbitals, made orthogonal by Löwdin's method, and our own script averages over energy, so counts and shares are approximate.", "A shell's centre is the mean energy of the middle 80% of its filled states, over all its element's atoms, and its marks are the means around their 10% and 90% points. Its count includes its share of the bonds, so a formally empty shell has one too.", "Energies are from the valence-band top, and states are counted down to −12 eV, or −17 for Pb 6s. A shell may have gaps between its marks, so its centre is a mean and needn't be a level. Weight in a distant band can pull a mark far out, and the centre too.", "The shares of the highest filled and the lowest empty state are means over any states that are degenerate with them. Those within 0.3 eV can differ, since a flatter band nearby can outweigh that state.", "The rest of the states lies in shells that aren't named, such as most elements' outer s, or in no orbital, as between the atoms.", "These states are calculated without spin–orbit coupling, which would split Br 4p and Pb 6p."], "caution": "Some of these results are doubtful; see the notes after them.", "values": {"filled_shells": {"N 2p": {"electrons_per_atom": 2.9, "centre_eV": -7.64, "lower_mark_eV": -10.3, "upper_mark_eV": -4.0}, "H 1s": {"electrons_per_atom": 0.6, "centre_eV": -6.23, "lower_mark_eV": -9.8, "upper_mark_eV": -4.3}, "Pb 6s": {"electrons_per_atom": 2.0, "centre_eV": -6.45, "lower_mark_eV": -7.9, "upper_mark_eV": -0.6}, "Pb 6p": {"electrons_per_atom": 1.1, "centre_eV": -2.44, "lower_mark_eV": -2.9, "upper_mark_eV": -1.8}, "C 2p": {"electrons_per_atom": 2.6, "centre_eV": -5.9, "lower_mark_eV": -9.7, "upper_mark_eV": -2.4}, "Br 4p": {"electrons_per_atom": 5.6, "centre_eV": -1.47, "lower_mark_eV": -2.6, "upper_mark_eV": -0.8}}, "shares_within_0.3_eV_of_the_valence_band_top_percent": {"Br 4p": 75, "Pb 6s": 20, "Pb 6p": 2, "C 2p": 1, "the rest": 1}, "shares_within_0.3_eV_of_the_conduction_band_bottom_percent": {"C 2p": 54, "N 2p": 37, "H 1s": 3, "Br 4p": 3, "the rest": 3}, "shares_of_the_highest_filled_state_percent": {"Br 4p": 74, "Pb 6s": 20, "C 2p": 3, "N 2p": 1, "the rest": 1}, "shares_of_the_lowest_empty_state_percent": {"C 2p": 54, "N 2p": 38, "H 1s": 3, "Br 4p": 2, "the rest": 3}}, "structure": {"cell": {"a": 9.33, "b": 27.819, "c": 6.011, "beta": 102.79}, "sites": [["N", "8j", 0.0896, 0.1531, 0.3546], ["H", "8j", 0.0021, 0.0443, 0.26], ["H", "8j", 0.0737, 0.316, 0.3543], ["H", "8j", 0.1644, 0.0457, 0.4781], ["H", "8j", 0.1564, 0.2395, 0.2111], ["H", "8j", 0.1566, 0.153, 0.2351], ["H", "8j", 0.164, 0.0729, 0.2112], ["Pb", "4g", 0, 0.4212, 0], ["C", "8j", 0.0428, 0.282, 0.4172], ["C", "8j", 0.0479, 0.1112, 0.4222], ["C", "8j", 0.0459, 0.1965, 0.4206], ["C", "8j", 0.0886, 0.2398, 0.3362], ["C", "8j", 0.098, 0.0662, 0.3362], ["Br", "4h", 0, 0.4145, 0.5], ["Br", "4i", 0.2668, 0, 0.9093], ["Br", "8j", 0.2346, 0.3444, 0.0455]], "relaxed_in": "r²SCAN+rVV10", "starting_structure": "a measured one from the Crystallography Open Database"}, "ground_state": {"method": "r²SCAN+rVV10", "program": "our DFT code", "energy_above_hull_meV_per_atom": 160, "magnetic_order": "none"}, "notes_on_the_results": {"notes": ["What a shell has below the lowest energy that is counted, as in the 2s bands of N, O and F, is left out, so its count can be short. That limit may run through a band here, so the marks and centres of N 2p may depend on it.", "The remaining notes are on the crystal's structure and ground state.", "Spin–orbit coupling narrows the gap in r²SCAN+rVV10 little, if at all. In our tests on such compounds of Pb, Bi or Po, that gap was typically 20 to 30% narrower than HSE06's, which may itself be too wide."]}, "run_times": {"this_property": ["Our DFT code, r²SCAN+rVV10 single point with density of states (58 atoms, 80 k-points, 490-point k-mesh for the density of states): 3.3 min on 16 vCPUs (AMD EPYC)."]}}